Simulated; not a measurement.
{"formula": "Mg2CdSe3", "space_group": "Cc", "property": "point defect", "of": {"defect": "Al on Mg's site", "site": ["Mg", "4a", 0, 0.0828, 0]}, "method": {"name": "DD-RSH-CAM supercell at one k-point, with the atoms held where r²SCAN+rVV10 left them after a search in PBEsol, and corrected for its size", "program": "VASP 6.6.1, with our DFT code for the band gap and the permittivities, and pydefect 0.10.1 for the correction", "known_error": "Seventeen donors' levels were 0.19 eV from measured ones on average, but the six deeper than 0.1 eV were 0.4 off and the worst 1.7."}, "notes": ["Charges from +1 to −1 were calculated, in a supercell of 48 atoms whose images lie 11.2 Å apart. There, at one mean-value k-point, away from Γ, VASP relaxed eleven defect structures with PBEsol, and then, with r²SCAN+rVV10, the best at each charge that the defect held. A relaxation stops, often at its first step in the second functional, once it is predicted to gain under 4 meV more in the first or 8 meV in the second, and that gain is counted. One that runs out of steps may have up to 50 meV left. The size correction (after Kumagai and Oba) uses a static permittivity of 7.5. Of two sites it is on the one that is lowest at a charge of +1, by 0.01 eV in PBEsol. Its other charges were started only there, and on another site its levels may differ.", "Only the nearest neighbours are listed, so longer bonds may be left out.", "A shallow level's depth isn't the hybrid's own, since the model takes its mass and permittivity from the study in r²SCAN.", "The remaining notes are on the crystal's structure and ground state.", "The gap in r²SCAN+rVV10 is typically 20 to 30% too narrow, by our tests."], "values": {"host_band_gap_eV": 3.67, "stable_charges": [1, 0], "transition_levels": [{"charges": "+1/0", "above_valence_band_eV": 3.62, "below_conduction_band_eV": 0.05, "kind": "shallow donor"}]}, "structure": {"cell": {"a": 7.327, "b": 12.691, "c": 7.33, "beta": 109.48}, "sites": [["Mg", "4a", 0, 0.0828, 0], ["Mg", "4a", 0.0017, 0.2488, 0.5], ["Cd", "4a", 0.0019, 0.415, 0.001], ["Se", "4a", 0.3707, 0.0874, 0.1184], ["Se", "4a", 0.373, 0.2552, 0.6287], ["Se", "4a", 0.385, 0.4168, 0.129]], "relaxed_in": "r²SCAN+rVV10", "starting_structure": "a calculated one from the Alexandria database"}, "ground_state": {"method": "r²SCAN+rVV10", "program": "our DFT code", "energy_above_hull_meV_per_atom": 17, "magnetic_order": "none"}, "notes_on_the_results": {"notes": ["VASP then ran DD-RSH-CAM on three of the defect's structures and on the perfect cell, with the atoms held. Those are the states that were stable in r²SCAN or might become so, and the hybrid hasn't tested any other charge. The valence-band top is the perfect cell's highest level, moved by r²SCAN's step from its k-point to the true top, and the gap of 3.7 eV is DD-RSH-CAM's by our DFT code. DD-RSH-CAM's share of exact exchange falls from 100% at short range to 21% at long range, which is the inverse of the crystal's electronic permittivity, and is half way between at 0.4 Å.", "As the Fermi level rises through the gap, the defect's charge goes from +1 to 0. (+1/0) is shallow: no deeper state of its electron was found, and a hydrogen-like model with a calculated band mass of 0.2 free-electron masses binds it by roughly 0.048 eV. No negative state was found to be stable in the gap (though the crossing (+1/−1) lies only 0.26 eV inside the conduction band).", "Counting from the valence-band top, the study from r²SCAN+rVV10's energies, in HSE06's gap of 2.9 eV, has (+1/0) shallow, about 0.048 eV from the conduction-band bottom by a hydrogen-like model.", "At a charge of +1, it has 4 Se at 2.42 Å, where Mg had 4 Se at 2.56 Å.", "In DD-RSH-CAM some of the charge is in a band at a charge of 0, so that state is left out.", "At a charge of −1 the extra electrons spread widely from each of the search's usual starting structures that settled in PBEsol, whose conduction band lies too low. So three distorted starting structures were relaxed again at a k-point where that band lies 0.62 eV higher. The lowest structure that kept those electrons localised was relaxed in r²SCAN+rVV10 at the usual k-point, and kept them there too.", "These further numbers aren't settled. A state at a charge of 0 isn't counted, since some of the charge is in a band. If it is counted, then by DD-RSH-CAM's own states, at +1, 0 and −1, (+1/0) lies 0.12 eV inside the conduction band. The energy of so spread an electron depends on the cell. At its one k-point, the perfect crystal's lowest empty level lies 0.81 eV above the conduction-band bottom, and the electron gains up to 0.34 eV by exchange with itself."]}, "run_times": {"this_property": ["Our DFT code, r²SCAN DFPT permittivity and Born charges with their ground state (12 atoms, 60 k-points, further k-points of its own for the field's response): 6.3 min on 4 vCPUs (Intel Xeon Platinum 8259CL).", "Our DFT code, RPA@r²SCAN dielectric matrix at one q-point with its ground state (12 atoms, 3 k-points, 1,340 empty bands, 150 eV screening cutoff): 58 s on 16 vCPUs (AMD EPYC).", "Our DFT code, DD-RSH-CAM single point (12 atoms, 36 k-points): 2.0 min on 16 vCPUs (AMD EPYC).", "Our DFT code, DD-RSH-CAM's screened stand-in single point with band energies (12 atoms, 36 k-points, bands at 1 k-point): 3.0 min on 16 vCPUs (AMD EPYC).", "Our DFT code, r²SCAN single point, 2 runs (12 atoms): 19 s (36 k-points) and 56 s (5×5×5 k-mesh) on 4 vCPUs (Intel Xeon).", "Our DFT code, r²SCAN single point with band energies, 2 runs (12 atoms, 36 k-points): 28 s (bands at 13 k-points) and 73 s (bands at 78 k-points) on 4 vCPUs (Intel Xeon).", "Our DFT code, HSE06 single point with band energies (12 atoms, 36 k-points, bands at 1 k-point): 2.1 min on 16 vCPUs (AMD EPYC).", "Our DFT code, r²SCAN single point with band energies (12 atoms, 4×4×4 k-mesh, bands at 4 k-points): 20 s on 4 vCPUs (AMD EPYC).", "Our DFT code, r²SCAN DFPT Γ-point phonons, permittivity and Born charges with their ground state (12 atoms, 60 k-points, further k-points of its own for the field's response): 1.8 min on 16 vCPUs (AMD EPYC).", "pydefect, finite-size charge corrections, 13 runs: 2 to 3 s each on 4 vCPUs (AMD EPYC), summing to 29 s.", "Its runs, timed or not, include those on the perfect crystal, and the semilocal search for the defect's structures."]}}